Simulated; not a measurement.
{"formula": "CaZn3O4", "space_group": "Cm", "property": "shifts of the vibrations at Γ with pressure", "method": {"name": "harmonic modes at Γ, from force constants by perturbation theory in r²SCAN, in cells with 2% less and more volume, with the shape and atoms relaxed", "program": "The DFT code, with our own scripts for the modes and their slopes", "known_error": "In our tests on 14 insulators without moments, half of 62 measured slopes, all under 10 cm⁻¹ per GPa, were met within 0.4, and nine in ten within 1.1."}, "notes": ["A Grüneisen parameter is −d ln ν/d ln V, and a slope is that times the frequency over the bulk modulus, both at zero pressure and 0 K.", "In our tests, two codes' Grüneisen parameters differed by up to 0.15 for lines above 170 cm⁻¹, and mostly by up to 0.4 for those from 90 to 150, and none under 90 was compared. For a line near 90 cm⁻¹ that pressure softens fast, they were −5.9 and −4.4.", "Polar modes are taken at their transverse frequencies.", "The cell's angles change too, so the axes' changes needn't add up to the volume's.", "The remaining notes are on the crystal's structure and ground state.", "The gap of an oxide of Zn, Cd, In or tetravalent Sn in r²SCAN is often half the real one."], "caution": "The crystal's structure or ground state is in some doubt; see the notes after the results.", "structure": {"cell": {"a": 12.103, "b": 3.374, "c": 5.784, "beta": 117.89}, "sites": [["Ca", "2a", 0, 0, 0], ["Zn", "2a", 0.2402, 0, 0.8913], ["Zn", "2a", 0.5006, 0, 0.4877], ["Zn", "2a", 0.7557, 0, 0.4133], ["O", "2a", 0.0552, 0, 0.6887], ["O", "2a", 0.3087, 0, 0.2922], ["O", "2a", 0.5742, 0, 0.2545], ["O", "2a", 0.7935, 0, 0.7895]], "relaxed_in": "r²SCAN", "starting_structure": "a calculated one from the Alexandria database"}, "values": {"highest_mode_slope_cm-1_per_GPa": 4.3, "highest_mode_gruneisen_parameter": 0.96, "least_gruneisen_parameter_of_modes_from_50_cm-1": -2.5, "modes": [{"frequency_cm-1": 89, "symmetry": "A″", "allowed_in": "Raman and infrared", "gruneisen_parameter": -2.5, "slope_cm-1_per_GPa": -1.8, "kinetic_energy_and_motion": "Zn 43%, Ca 36%, O 21%"}, {"frequency_cm-1": 94, "symmetry": "A′", "allowed_in": "Raman and infrared", "gruneisen_parameter": -1.2, "slope_cm-1_per_GPa": -0.9, "kinetic_energy_and_motion": "Zn 63%, Ca 22%, O 15%"}, {"frequency_cm-1": 98, "symmetry": "A′", "allowed_in": "Raman and infrared", "gruneisen_parameter": -1.4, "slope_cm-1_per_GPa": -1.1, "kinetic_energy_and_motion": "Zn 57%, Ca 26%, O 17%"}, {"frequency_cm-1": 113, "symmetry": "A″", "allowed_in": "Raman and infrared", "gruneisen_parameter": -0.2, "slope_cm-1_per_GPa": -0.2, "kinetic_energy_and_motion": "Zn 86%"}, {"frequency_cm-1": 121, "symmetry": "A′", "allowed_in": "Raman and infrared", "gruneisen_parameter": -0.8, "slope_cm-1_per_GPa": -0.8, "kinetic_energy_and_motion": "Zn 85%"}, {"frequency_cm-1": 128, "symmetry": "A″", "allowed_in": "Raman and infrared", "gruneisen_parameter": -0.7, "slope_cm-1_per_GPa": -0.7, "kinetic_energy_and_motion": "Zn 66%, Ca 20%"}, {"frequency_cm-1": 237, "symmetry": "A′", "allowed_in": "Raman and infrared", "gruneisen_parameter": 1.48, "slope_cm-1_per_GPa": 2.9, "kinetic_energy_and_motion": "Zn 96%"}, {"frequency_cm-1": 268, "symmetry": "A′", "allowed_in": "Raman and infrared", "gruneisen_parameter": 0.77, "slope_cm-1_per_GPa": 1.7, "kinetic_energy_and_motion": "Zn 56%, Ca 35%"}, {"frequency_cm-1": 299, "symmetry": "A′", "allowed_in": "Raman and infrared", "gruneisen_parameter": 0.89, "slope_cm-1_per_GPa": 2.2, "kinetic_energy_and_motion": "Zn 56%, Ca 35%"}, {"frequency_cm-1": 326, "symmetry": "A′", "allowed_in": "Raman and infrared", "gruneisen_parameter": 2.72, "slope_cm-1_per_GPa": 7.2, "kinetic_energy_and_motion": "O 81%, Zn 19%; stretches Zn–O"}, {"frequency_cm-1": 340, "symmetry": "A″", "allowed_in": "Raman and infrared", "gruneisen_parameter": 2.46, "slope_cm-1_per_GPa": 6.8, "kinetic_energy_and_motion": "O 86%; stretches Zn–O"}, {"frequency_cm-1": 344, "symmetry": "A′", "allowed_in": "Raman and infrared", "gruneisen_parameter": 2.05, "slope_cm-1_per_GPa": 5.7, "kinetic_energy_and_motion": "O 82%, Zn 17%; stretches Zn–O"}, {"frequency_cm-1": 406, "symmetry": "A″", "allowed_in": "Raman and infrared", "gruneisen_parameter": 2.29, "slope_cm-1_per_GPa": 7.6, "kinetic_energy_and_motion": "O 87%; stretches Zn–O"}, {"frequency_cm-1": 417, "symmetry": "A′", "allowed_in": "Raman and infrared", "gruneisen_parameter": 1.59, "slope_cm-1_per_GPa": 5.4, "kinetic_energy_and_motion": "O 87%; stretches Zn–O"}, {"frequency_cm-1": 433, "symmetry": "A″", "allowed_in": "Raman and infrared", "gruneisen_parameter": 2.26, "slope_cm-1_per_GPa": 8.0, "kinetic_energy_and_motion": "O 86%; stretches Zn–O"}, {"frequency_cm-1": 444, "symmetry": "A′", "allowed_in": "Raman and infrared", "gruneisen_parameter": 1.51, "slope_cm-1_per_GPa": 5.5, "kinetic_energy_and_motion": "O 78%, Ca 20%"}, {"frequency_cm-1": 461, "symmetry": "A′", "allowed_in": "Raman and infrared", "gruneisen_parameter": 1.41, "slope_cm-1_per_GPa": 5.3, "kinetic_energy_and_motion": "O 75%, Ca 23%"}, {"frequency_cm-1": 496, "symmetry": "A″", "allowed_in": "Raman and infrared", "gruneisen_parameter": 1.29, "slope_cm-1_per_GPa": 5.2, "kinetic_energy_and_motion": "O 74%, Ca 26%"}, {"frequency_cm-1": 502, "symmetry": "A′", "allowed_in": "Raman and infrared", "gruneisen_parameter": 1.22, "slope_cm-1_per_GPa": 5.0, "kinetic_energy_and_motion": "O 96%; stretches Zn–O"}, {"frequency_cm-1": 544, "symmetry": "A′", "allowed_in": "Raman and infrared", "gruneisen_parameter": 1.37, "slope_cm-1_per_GPa": 6.1, "kinetic_energy_and_motion": "O 95%; stretches Zn–O"}, {"frequency_cm-1": 548, "symmetry": "A′", "allowed_in": "Raman and infrared", "gruneisen_parameter": 0.96, "slope_cm-1_per_GPa": 4.3, "kinetic_energy_and_motion": "O 97%"}], "bulk_modulus_GPa": 123, "percent_change_of_axes_for_1_percent_of_volume": {"a": 0.39, "b": 0.28, "c": 0.4}}, "ground_state": {"method": "r²SCAN", "program": "dft", "energy_above_hull_meV_per_atom": 100, "magnetic_order": "none"}, "notes_on_the_results": {"notes": ["A separate calculation of its harmonic spectrum, by frozen waves, found no imaginary mode at its own wavevectors.", "The remaining notes are on the crystal's structure and ground state.", "Learned potentials relaxed some other structures of this formula and put them higher, and DFT didn't calculate them, so one may still be lower."]}, "run_times": {"this_property": ["r²SCAN relaxation in a fixed cell, 9 runs (8 atoms, 384 k-points): from 10 s (3 steps) to 19 s (4 steps) on 16 vCPUs (AMD EPYC), summing to 2.2 min.", "r²SCAN DFPT Γ-point phonons with their ground state, 3 runs (8 atoms, 135 k-points): 14 to 27 s each on 16 vCPUs, summing to 59 s.", "Together these used 51 vCPU-minutes."]}}